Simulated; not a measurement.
{"title": "B in place of C, by its depth in H-covered 4H-SiC(0001)", "sort": "surface segregation", "process": "epitaxy on 4H-SiC from the vapour, or its doping, pretreatment or contamination", "equation": "B (deep) + C (shallow) → B (shallow) + C (deep)", "surface": "H-covered 4H-SiC(0001): the face that ends in Si. Each dangling bond bears H.", "series": [{"series": "surface segregation, as its sublattice changes (dopant: B; crystal: 4H-SiC; face: (0001); cover: H)", "what_changes": "its sublattice", "here": "C sites"}, {"series": "surface segregation, as the dopant changes (its sublattice: C sites; crystal: 4H-SiC; face: (0001); cover: H)", "what_changes": "the dopant", "here": "B"}, {"series": "surface segregation, as the face changes (dopant: B; its sublattice: C sites; crystal: 4H-SiC; cover: H)", "what_changes": "the face", "here": "(0001)"}], "method": {"slab": "The slab has 10 atomic layers, and was built at the bulk's r²SCAN+rVV10 lattice constants. Its lowest two layers are held, as is the underside's ending of H. The top's reconstruction and cover were chosen, and weren't tested against others. The dopant was relaxed from the lattice's sites, and from those with four neighbours in the lattice also with one bond stretched. No other form, such as an interstitial, was searched for. For this record DFT relaxed all but the 36 held atoms of the slab's 144 (BSi₆₀C₅₉H₂₄), in a periodic cell of 10.65 by 10.65 Å at 120° (0.98 nm²) that is 25 Å high.", "dft": "Plane-wave PAW DFT in our DFT code, with a cutoff of 510 eV (around which the plane waves fade out), a 2×2 mesh of k-points shifted from Γ by 0.5 and 0.5 of a step, Gaussian smearing of 0.02 eV and a dipole correction. Structures were converged on r²SCAN+rVV10's own forces, to 0.03 eV/Å unless a doubt says otherwise, by our optimiser, in which a learned potential only chooses the next point. Each energy is then a single point with a search for lower electronic states, magnetic ones included. The values in HSE06-D3(BJ), rev-vdW-DF2 and RPBE are such single points on r²SCAN+rVV10's structures, and not those methods' own minima or saddles. RPBE has no dispersion term, so can put a state that dispersion binds, as it does a large adsorbed molecule, far too high.", "search": "Each slab was relaxed by DFT from the built lattice, with no search for rebuilt forms, so a lower form may exist."}, "known_errors": ["This sort of step missed our check against measurements. Against 6 measured segregation enthalpies on Si(001) and Ge(001), r²SCAN+rVV10 was off by 0.29 eV on average (53% of their mean size), and too low in 4. On the same structures the error was 0.30 eV (53%) in HSE06-D3(BJ), 0.26 eV (47%) in rev-vdW-DF2, 0.28 eV (51%) in RPBE. Of 9 differences over 0.3 eV between those cases, r²SCAN+rVV10 had the right sign in 8, and was off by 0.39 eV (72%) on average. The references are all one laboratory's, from growth that may not have reached equilibrium, and no compound was checked.", "On our structures, mostly of non-metals, VASP's single points repeated 133 of r²SCAN+rVV10's barriers to 0.008 eV on average (1% of their mean size), and 159 reaction energies to 0.012 eV (1%). A finer k-mesh moved such values by under 0.01 eV on average (under 1%), and by 0.17 eV at most.", "Segregation energies can depend more on the k-mesh than that average, where the dopant gives a carrier. A dopant can also give its carrier to the surface's own states, and its energy then needn't have levelled off by the deep reference's layer.", "Energies are electronic ones, extrapolated to no smearing, with no zero-point, thermal or entropy terms and no spin–orbit coupling. They hold for this slab and coverage, and the slab's size wasn't varied for this case."], "values": [{"quantity": "segregation energy to the second atomic layer", "definition": "The neutral slab's energy with the B atom there, less that with it in the sixth atomic layer, so it's negative where the shallower site is favoured. There is one B atom to 98 Å² of the face, so neither state is the dilute bulk's. The polytype's hexagonal and cubic sites alternate with depth, so a value may include their difference.", "eV": {"r²SCAN+rVV10": -0.06, "HSE06-D3(BJ)": -0.07, "rev-vdW-DF2": -0.02, "RPBE": -0.01}, "agreement": "The slab's 3 methods with dispersion agree on the sign, and span 0.05 eV."}, {"quantity": "segregation energy to the fourth atomic layer", "definition": "As for the value before, at this site.", "eV": {"r²SCAN+rVV10": 0.04, "HSE06-D3(BJ)": 0.02, "rev-vdW-DF2": 0.05, "RPBE": 0.05}, "agreement": "The slab's 3 methods with dispersion agree on the sign, and span 0.03 eV. RPBE, without dispersion, has the same sign as r²SCAN+rVV10."}], "states": {"about": "All of these are r²SCAN+rVV10's, unless a key names another method. An atom's number is its place in the cell, and a bonded neighbour is any atom within about 1.3 times the sum of the covalent radii, which at a saddle can be a mere contact. Atoms' moments are Hirshfeld's. A slab's gap and edges are those of the whole thin slab at its k-points, surface states and underside included, so they aren't the material's own. Those points omit Γ, so they can overstate even the slab's gap, and serve only to compare states. The dipole is the whole cell's, and is positive where its positive end is on top.", "each": [{"state": "B in the second atomic layer", "formula": "BSi₆₀C₅₉H₂₄", "forms_relaxed_by_dft": 2, "bonded_neighbours_Å": {"B15": "Si1 1.94, Si5 1.97, Si27 1.97, Si3 2.00"}, "bader_charges_e": {"B15": -2.48}, "moments_muB": {"cell": 1.0, "B15": 0.21, "Si3": 0.12}, "gap_eV": {"r²SCAN+rVV10": 0.29, "HSE06-D3(BJ)": 0.74}, "band_edges_from_the_vacuum_eV": {"r²SCAN+rVV10": {"highest_filled": -6.14, "lowest_empty": -5.85}, "HSE06-D3(BJ)": {"highest_filled": -6.46, "lowest_empty": -5.73}}, "dipole_e_Å": -1.05, "positions_Å": "Si1 1.81 -0.11 17.85; Si3 -0.98 1.56 17.87; Si5 1.78 3.18 17.86; B15 0.93 1.52 17.26; Si27 0.89 1.54 15.28"}, {"state": "B in the fourth atomic layer", "formula": "BSi₆₀C₅₉H₂₄", "forms_relaxed_by_dft": 2, "bonded_neighbours_Å": {"B39": "Si27 1.93, Si51 1.93, Si30 1.95, Si25 1.98"}, "bader_charges_e": {"B39": -2.57}, "moments_muB": {"cell": 1.0, "B39": 0.22}, "gap_eV": {"r²SCAN+rVV10": 0.34, "HSE06-D3(BJ)": 0.81}, "band_edges_from_the_vacuum_eV": {"r²SCAN+rVV10": {"highest_filled": -6.04, "lowest_empty": -5.69}, "HSE06-D3(BJ)": {"highest_filled": -6.39, "lowest_empty": -5.58}}, "dipole_e_Å": -1.03, "positions_Å": "Si25 3.60 -0.03 15.34; Si27 0.84 1.51 15.31; Si30 3.62 3.09 15.32; B39 2.64 1.55 14.63; Si51 2.65 1.55 12.70"}, {"state": "B in the sixth atomic layer", "formula": "BSi₆₀C₅₉H₂₄", "forms_relaxed_by_dft": 2, "bonded_neighbours_Å": {"B63": "Si75 1.92, Si53 1.92, Si49 1.94, Si51 1.97"}, "bader_charges_e": {"B63": -2.63}, "moments_muB": {"cell": 1.0, "B63": 0.19}, "gap_eV": {"r²SCAN+rVV10": 0.23, "HSE06-D3(BJ)": 0.66}, "band_edges_from_the_vacuum_eV": {"r²SCAN+rVV10": {"highest_filled": -6.04, "lowest_empty": -5.81}, "HSE06-D3(BJ)": {"highest_filled": -6.41, "lowest_empty": -5.74}}, "dipole_e_Å": -1.02, "positions_Å": "Si49 0.01 -0.06 12.79; Si51 2.71 1.52 12.79; Si53 -0.01 3.13 12.78; B63 0.86 1.55 12.11; Si75 0.89 1.54 10.19"}]}, "run_times": ["r²SCAN+rVV10 relaxation in our DFT code, with the learned potential PET-MAD choosing the steps, 6 runs (144 atoms): 155 to 275 s each on 16 vCPUs (AMD EPYC).", "r²SCAN+rVV10 single point in our DFT code, with a search for lower electronic states, 6 runs (144 atoms): 103 to 159 s each on 16 vCPUs (AMD EPYC).", "rev-vdW-DF2 single point in our DFT code, with a search for lower electronic states, 3 runs (144 atoms): 66 to 112 s each on 16 vCPUs (AMD EPYC).", "RPBE single point in our DFT code, with a search for lower electronic states, 3 runs (144 atoms): 51 to 90 s each on 16 vCPUs (AMD EPYC).", "HSE06-D3(BJ) single point in our DFT code, with a search for lower electronic states, 3 runs (144 atoms): 16 to 17 s each on one H200."]}